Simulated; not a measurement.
{"formula": "Sr2MgPd2Al", "space_group": "Ibam", "property": "plasma frequency and Fermi velocity", "method": {"name": "r²SCAN", "program": "The DFT code and BoltzTraP2 26.3.1", "known_error": "In our tests on 28 metals, its plasma frequencies missed the measured ones by 13% in the median and were mostly too high, most of all in the magnets Fe and FeSn, at 1.7 and 2.6 times the measured."}, "notes": ["BoltzTraP2 interpolated the bands from 2236 irreducible k-points. The sums over the Fermi surface are at 300 K, without spin–orbit coupling. The plasma frequency is Drude's, unscreened. All electrons are taken to have one mean free path λ, which isn't calculated. Correlations that make electrons heavier are left out."], "structure": {"cell": {"a": 6.184, "b": 15.565, "c": 6.243}, "sites": [["Sr", "8j", 0.25, 0.17, 0], ["Mg", "4a", 0, 0, 0.25], ["Pd", "8j", 0.2271, 0.4062, 0], ["Al", "4b", 0.5, 0, 0.25]], "relaxed_in": "r²SCAN", "starting_structure": "a calculated one from the Alexandria database"}, "values": {"plasma_frequency_eV": 4.04, "rms_fermi_velocity_1e5_m_per_s": 5.44, "resistivity_times_mean_free_path_1e-16_ohm_m2": 17.9, "lowest_plasma_frequency_eV": 2.45, "highest_plasma_frequency_eV": 4.73, "resistivity_times_mean_free_path_along_best_axis_1e-16_ohm_m2": 13.6, "resistivity_times_mean_free_path_along_worst_axis_1e-16_ohm_m2": 45.6}, "ground_state": {"method": "r²SCAN", "program": "dft", "energy_above_hull_meV_per_atom": 21, "magnetic_order": "none"}, "notes_on_the_results": {"notes": ["The plasma frequency is 4.73 eV along c, 4.55 along a and 2.45 along b, with a root mean square of 4.04. On their own k-mesh, these sums have 0.53 states per eV and atom at the Fermi level.", "The resistivity times λ is 13.6 × 10⁻¹⁶ Ω m² along c, 13.9 along a and 45.6 along b, with a harmonic mean of 17.9."]}, "run_times": {"this_property": ["r²SCAN single point with band energies, 10 runs (12 atoms, 147 k-points): from 10 s (bands at 50 k-points) to 47 s (bands at 1,118 k-points) on 16 vCPUs (AMD EPYC), summing to 5.1 min.", "BoltzTraP2, band interpolation and Boltzmann transport, 5 runs (12 atoms): from 3 s (6 bands, 50 irreducible k-points) to 31 s (7 bands, 2,236 irreducible k-points) on 4 vCPUs (AMD EPYC), summing to 50 s.", "Together these used 85 vCPU-minutes."]}}